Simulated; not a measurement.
{"formula": "Na2LiZnBr5", "space_group": "Cmc2_1", "property": "spin–orbit splittings at the band edges", "method": {"name": "r²SCAN with spin–orbit coupling", "program": "dft", "known_error": "In our tests on 11 semiconductors with no atom heavier than tellurium, r²SCAN's split-off energies were typically 5% under the measured ones (in Carrier and Wei, arXiv:cond-mat/0403409), while its gaps are usually too narrow, and its spin splittings have had only one test against measurement (Sakano et al., arXiv:1205.3005)."}, "notes": ["The bands, and so the gap, were made self-consistent with spin–orbit coupling, with no atom moved.", "The remaining notes are on the crystal's structure and ground state.", "The gap of a halide in r²SCAN+rVV10 is typically 25 to 35% too narrow, by our tests."], "caution": "The crystal's structure or ground state is in some doubt; see the notes after the results.", "structure": {"cell": {"a": 3.928, "b": 18.466, "c": 12.531}, "sites": [["Na", "4a", 0, 0.1326, 0], ["Na", "4a", 0, 0.1364, 0.3551], ["Li", "4a", 0, 0.2171, 0.7127], ["Zn", "4a", 0, 0.438, 0.1047], ["Br", "4a", 0, 0.0409, 0.7135], ["Br", "4a", 0, 0.2988, 0.3471], ["Br", "4a", 0, 0.3534, 0.6818], ["Br", "4a", 0, 0.3138, 0.0461], ["Br", "4a", 0, 0.4959, 0.4441]], "relaxed_in": "r²SCAN+rVV10", "starting_structure": "a calculated one from the Alexandria database"}, "values": {"r²SCAN_gap_without_the_coupling_eV": 3.92, "r²SCAN_gap_with_the_coupling_eV": 3.81, "valence_top_at": "Γ", "conduction_bottom_at": "Γ", "valence_spin_splitting_meV": 0, "valence_spin_splitting_coefficient_α_eV_Å": "under 0.05", "conduction_spin_splitting_meV": 0, "conduction_spin_splitting_coefficient_α_eV_Å": 0.1}, "ground_state": {"method": "r²SCAN+rVV10", "program": "dft", "energy_above_hull_meV_per_atom": 37, "magnetic_order": "none"}, "notes_on_the_results": {"notes": ["Without the coupling, neither edge is a threefold level that lies clear of the other bands, so no split-off energy is given.", "Spins at the valence edge: the band's two branches lie within 1 meV of each other. Near Γ they have no splitting that is linear in k, or one with a coefficient under 0.05 eV Å. The fit gives about 0.011, which is too small to be resolved here.", "Spins at the conduction edge: the band's two branches lie within 1 meV of each other. Near Γ they part by 2αk, with a linear coefficient α of 0.10 eV Å along [1 0 0] and next to nothing across it. The spins keep mostly to one axis, along [0 1 0]. Their component along it makes up 100% of their squared length, with each direction of k weighted by its splitting squared. Rashba's pattern makes up 49% of the spins' squared length, with the same weights.", "The remaining notes are on the crystal's structure and ground state.", "The crystal's relaxation moved far from the starting structure."]}, "run_times": {"this_property": ["r²SCAN single point, 2 runs (18 atoms): 15 s (20 k-points) and 33 s (80 k-points) on 4 vCPUs (Intel Xeon).", "r²SCAN single point with band energies (18 atoms, 20 k-points, bands at 48 k-points): 6 s on 16 vCPUs (AMD EPYC).", "r²SCAN single point with band energies (18 atoms, 20 k-points, bands at 4 k-points): 17 s on 4 vCPUs (Intel Xeon).", "r²SCAN+SOC single point with band energies (18 atoms, 20 k-points, with a search for the band edges over many further k-points): 2.0 min on 16 vCPUs (Intel Xeon).", "Together these used 39 vCPU-minutes."]}}